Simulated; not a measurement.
{"formula": "CsRbInCl3", "space_group": "C2/m", "property": "refractive index and optical absorption", "method": {"name": "r²SCAN+rVV10 by independent particles, moved to HSE06's gap, without excitons, local fields, phonons or spin–orbit coupling", "program": "dft", "known_error": "In our tests on 54 crystals with direct gaps over 1.2 eV, it missed the refractive index measured below the gap by 3% on average, while Abbe numbers were about a quarter too high, and absorption near the edge was often only half the measured."}, "notes": ["The onsets share the error of HSE06's gap. In our tests on 31 oxides and halides of Zn, Cd, Ga, In, Ge, Sn or Sb, HSE06's gap was nearly always narrower than the measured one, by 0.55 eV on average.", "Coordinates of k are in the reciprocal axes of the conventional cell.", "The remaining notes are on the crystal's structure and ground state.", "The gap of a halide in r²SCAN+rVV10 is typically 25 to 35% too narrow, by our tests."], "values": {"refractive_index_at_long_wavelengths": 1.82, "electronic_permittivity": 3.32, "refractive_index_at_589_nm": 1.93, "refractive_index_at_589_nm_by_polarisation": {"nearly perpendicular to the bc plane": 1.84, "along b": 1.86, "at 8° from c": 2.08}, "birefringence_at_long_wavelengths": 0.102, "birefringence_at_589_nm": 0.244, "abbe_number": null, "onset_of_direct_absorption_at_1_per_μm_eV": 2.67, "onset_above_band_gap_eV": 0.61, "onset_of_direct_absorption_at_10_per_μm_eV": 3.0, "direct_absorption_at_589_nm_per_μm": 0, "efficiency_of_an_ideal_solar_cell_0.5_μm_thick_by_direct_absorption_percent": 7.0}, "structure": {"cell": {"a": 19.376, "b": 4.831, "c": 9.745, "beta": 108.19}, "sites": [["Cs", "4i", 0.1575, 0, 0.07], ["Rb", "4i", 0.1546, 0, 0.5491], ["In", "4i", 0.4933, 0, 0.6701], ["Cl", "4i", 0.0073, 0, 0.188], ["Cl", "4i", 0.3264, 0, 0.6679], ["Cl", "4i", 0.3512, 0, 0.2089]], "relaxed_in": "r²SCAN+rVV10", "starting_structure": "a calculated one from the Alexandria database"}, "ground_state": {"method": "r²SCAN+rVV10", "program": "dft", "energy_above_hull_meV_per_atom": 105, "magnetic_order": "none"}, "notes_on_the_results": {"notes": ["Every transition is moved up by 0.46 eV, which makes the least direct gap 2.55 eV, as in HSE06. The band gap in HSE06 is 2.06 eV, and without phonons nothing is absorbed between the two.", "The transition across r²SCAN+rVV10's least direct gap, at the zone-boundary point k = (0.5, 0.5, 0), is forbidden or nearly so: its Kane energy 2|p|²/m is under 0.01 eV. The first transition at that point whose mean Kane energy is 1 eV or more lies 1.55 eV higher.", "Some polarisation reaches 1 per μm at 2.66 eV, and at 3.81 eV all of them do, a spread of 1.15 eV. The first polarisation lies at 5° from c and the last nearly perpendicular to the bc plane, 89° apart.", "Up to 10 eV, the mean ε₂, smoothed by 0.1 eV, has 6 peaks, of which the lowest in energy and the most prominent are 1.4 at 3.1 eV, 2.9 at 5.5 eV, 2.3 at 6.2 eV and 2.4 at 7.3 eV.", "The mean index rises by 0.1686 from 656 to 486 nm, for an Abbe number of 5.5, which doesn't count, since the crystal absorbs at or near those wavelengths.", "Sunlight (AM1.5G) offers 13.3 mA/cm² above the band gap of 2.06 eV, of which a film 500 nm thick on a mirror, with no reflection at its front, absorbs 4.4 by direct transitions. With only the radiative loss of a perfect absorber with that gap, a film's efficiency would be 7.0%. With so indirect a gap a real film also absorbs with a phonon's help, as silicon does, and could be far more efficient."]}, "run_times": {"this_property": ["HSE06 single point with band energies (12 atoms, 30 k-points, bands at 6 k-points): 28 s on 16 vCPUs (Intel Xeon).", "r²SCAN+rVV10 single point with independent-particle optics (12 atoms, 36 k-points, 126 bands, k·p interpolation between the k-points): 79 s on 4 vCPUs (Intel Xeon).", "r²SCAN+rVV10 single point with independent-particle optics (12 atoms, 36 k-points, 1 k-point for the optics, 25 empty bands): 46 s on 4 vCPUs (Intel Xeon).", "Together these used 16 vCPU-minutes."]}}